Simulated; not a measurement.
{"formula": "C3H9Cl3GaOP", "space_group": "Cc", "property": "band gap", "method": {"name": "HSE06, without phonons or spin–orbit coupling, but for the values that name the coupling", "program": "dft", "known_error": "In our tests on crystals of molecules or rare-gas atoms, HSE06's gap was 2 to 4.6 eV narrower than our G₀W₀'s and 3.8 narrower than one measured band gap, though 0.3 above one edge of absorption."}, "notes": ["Coordinates of k are in the reciprocal axes of the conventional cell."], "structure": {"cell": {"a": 8.114, "b": 10.113, "c": 12.179, "beta": 106.47}, "sites": [["Ga", "4a", -0.0001, 0.2471, -0.0028], ["H", "4a", 0.0373, 0.1021, 0.3008], ["H", "4a", 0.0257, 0.3113, 0.6978], ["H", "4a", 0.0279, 0.1921, 0.5908], ["H", "4a", 0.0687, 0.3623, 0.5691], ["H", "4a", 0.2836, 0.1706, 0.8726], ["H", "4a", 0.2808, 0.0441, 0.7698], ["H", "4a", 0.3348, 0.4423, 0.8192], ["H", "4a", 0.383, 0.4851, 0.6905], ["H", "4a", 0.4779, 0.1207, 0.844], ["C", "4a", 0.087, 0.2829, 0.6321], ["C", "4a", 0.3405, 0.1368, 0.8064], ["C", "4a", 0.401, 0.4104, 0.7574], ["P", "4a", 0.3112, 0.2576, 0.6962], ["O", "4a", 0.3982, 0.2042, 0.6082], ["Cl", "4a", 0.1388, 0.0629, 0.043], ["Cl", "4a", 0.1758, 0.4062, 0.9868], ["Cl", "4a", 0.3019, 0.2686, 0.3348]], "relaxed_in": "r²SCAN+rVV10", "starting_structure": "a measured one from the Crystallography Open Database"}, "values": {"band_gap_eV": 6.57, "gap_type": "indirect", "valence_top_at": "zone-boundary point k = (0, 1, 0)", "conduction_bottom_at": "Γ", "least_direct_gap_eV": 6.66, "least_direct_gap_at": "Γ", "band_gap_with_spin_orbit_eV": 6.57}, "ground_state": {"method": "r²SCAN+rVV10", "program": "dft", "energy_above_hull_meV_per_atom": 0, "band_gap_eV": 5.58, "magnetic_order": "none"}, "notes_on_the_results": {"notes": ["Spin–orbit coupling doesn't change the gap in r²SCAN on this structure, and so is taken not to change HSE06's."]}, "run_times": {"this_property": ["HSE06 single point with band energies (36 atoms, 12 k-points, bands at 4 k-points): 28 s on 16 vCPUs (AMD EPYC).", "r²SCAN single point (36 atoms, 24 k-points): 22 s on 4 vCPUs (AMD EPYC).", "r²SCAN single point (36 atoms, 75 k-points): 19 s on 16 vCPUs (Intel Xeon).", "r²SCAN single point with band energies, 2 runs (36 atoms, 24 k-points): 10 s (bands at 10 k-points) and 22 s (bands at 52 k-points) on 16 vCPUs (AMD EPYC).", "r²SCAN+SOC single point with band energies (36 atoms, 24 k-points, with a search for the band edges over many further k-points): 2.0 min on 16 vCPUs (AMD EPYC).", "Together these used 54 vCPU-minutes.", "Of these, the runs added for a study of the band edges with spin–orbit coupling (methods run: r²SCAN, r²SCAN+SOC) used 47 vCPU-minutes.", "A calculation may also rest on runs that weren't added for it."]}}